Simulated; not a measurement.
{"series": "decomposition of an adsorbed fragment, as the reaction changes (crystal: Si₀.₅Ge₀.₅; face: (001)-2×1; cover of the other sites: none; strain: that of growth on Si; bridging neighbouring atoms of two dimers in one row (Si and Si))", "what_changes": "the reaction", "about": "These values are gathered from the members' own records, and the series may have further members that aren't given here. A pair of members is compared in the methods that have both. The methods disagree on it if two put it in opposite orders, each by more than any stated margin, and it's otherwise too close to tell if one is within that margin. Signs are counted likewise. A percentage is null where the mean size is within the margin. Agreement between methods doesn't show that they're right.", "quantities": [{"quantity": "the barrier from the lowest earlier minimum on the surface to the saddle, in eV", "methods_and_checks": ["Plane-wave PAW DFT on slabs in the DFT code, with no zero-point terms. A learned potential proposed the structures, r²SCAN+rVV10 converged them, and any other method is a single point on those. This sort of step missed our check against measurements. Against a barrier that we estimated from the measured lifetime of SiH₃ on Si(001) and an assumed prefactor, with zero-point terms added and the lowest of our mechanisms, r²SCAN+rVV10 was 0.34 eV too low (36% of its size). On the same structures the error was 0.34 eV (37%) in HSE06-D3(BJ), 0.53 eV (56%) in rev-vdW-DF2, 0.40 eV (43%) in RPBE. RPBE has no dispersion term, so can put a state that dispersion binds, as it does a large adsorbed molecule, far too high. The methods' agreement is therefore also counted without it."], "members": [{"member": "AsH* → As* + H*", "note": "Its value was withheld."}, {"member": "BCl* → B* + Cl*", "note": "Its own record lists a doubt.", "r²SCAN+rVV10": 1.39, "HSE06-D3(BJ)": 1.51, "rev-vdW-DF2": 1.32, "RPBE": 1.29}, {"member": "BH* → B* + H*", "note": "Its own record lists a doubt.", "r²SCAN+rVV10": 2.05, "HSE06-D3(BJ)": 2.19, "rev-vdW-DF2": 1.95, "RPBE": 1.96}, {"member": "CH₂* → CH* + H*", "note": "Its own record lists a doubt.", "r²SCAN+rVV10": 2.27, "HSE06-D3(BJ)": 2.49, "rev-vdW-DF2": 1.91, "RPBE": 2.09}, {"member": "GaCH₃* → Ga* + CH₃*", "note": "Its own record lists a doubt.", "r²SCAN+rVV10": 1.07, "HSE06-D3(BJ)": 1.17, "rev-vdW-DF2": 1.0, "RPBE": 1.11}, {"member": "GeH₂* → GeH* + H*", "note": "Its own record lists a doubt.", "r²SCAN+rVV10": 0.87, "HSE06-D3(BJ)": 0.94, "rev-vdW-DF2": 0.79, "RPBE": 0.85}, {"member": "NH* → N* + H*", "note": "Its own record lists a doubt.", "r²SCAN+rVV10": 2.04, "HSE06-D3(BJ)": 2.24, "rev-vdW-DF2": 1.95, "RPBE": 2.04}, {"member": "PH* → P* + H*", "note": "Its own record lists a doubt.", "r²SCAN+rVV10": 1.18, "HSE06-D3(BJ)": 1.36, "rev-vdW-DF2": 1.18, "RPBE": 1.23}, {"member": "SbH* → Sb* + H*", "note": "Its own record lists a doubt.", "r²SCAN+rVV10": 0.6, "HSE06-D3(BJ)": 0.7, "rev-vdW-DF2": 0.58, "RPBE": 0.65}, {"member": "SiCl₂* → SiCl* + Cl*", "note": "Its own record lists a doubt.", "r²SCAN+rVV10": 0.72, "HSE06-D3(BJ)": 0.75, "rev-vdW-DF2": 0.66, "RPBE": 0.65}, {"member": "SiHCl* → SiCl* + H*", "note": "Its own record lists a doubt.", "r²SCAN+rVV10": 0.98, "HSE06-D3(BJ)": 1.08, "rev-vdW-DF2": 0.94, "RPBE": 0.87}, {"member": "SiHCl* → SiH* + Cl*", "note": "Its value was withheld."}, {"member": "SiH₂* → SiH* + H*", "note": "Its own record lists a doubt.", "r²SCAN+rVV10": 1.15, "HSE06-D3(BJ)": 1.22, "rev-vdW-DF2": 1.12, "RPBE": 1.17}, {"member": "SnH₂* → SnH* + H*", "note": "Its own record lists a doubt.", "r²SCAN+rVV10": 0.55, "HSE06-D3(BJ)": 0.63, "rev-vdW-DF2": 0.51, "RPBE": 0.57}], "agreement": {"margin": 0.03, "all methods but RPBE": {"on_each_member's_sign": {"agree": 12, "disagree": 0}, "on_each_pair's_order": {"agree": 62, "disagree": 2, "too_close_to_tell": 2}}, "all methods": {"on_each_member's_sign": {"agree": 12, "disagree": 0}, "on_each_pair's_order": {"agree": 60, "disagree": 2, "too_close_to_tell": 4}}, "HSE06-D3(BJ) against r²SCAN+rVV10": {"on_each_member's_sign": {"agree": 12, "disagree": 0}, "on_each_pair's_order": {"agree": 64, "disagree": 0, "too_close_to_tell": 2}, "mean_difference": 0.118, "mean_absolute_difference_as_percent_of_the_mean_size": 9.5, "mean_absolute_difference_in_changes_between_members_as_percent_of_their_mean_size": 9.9}, "rev-vdW-DF2 against r²SCAN+rVV10": {"on_each_member's_sign": {"agree": 12, "disagree": 0}, "on_each_pair's_order": {"agree": 62, "disagree": 2, "too_close_to_tell": 2}, "mean_difference": -0.08, "mean_absolute_difference_as_percent_of_the_mean_size": 6.5, "mean_absolute_difference_in_changes_between_members_as_percent_of_their_mean_size": 12.1}, "RPBE against r²SCAN+rVV10": {"on_each_member's_sign": {"agree": 12, "disagree": 0}, "on_each_pair's_order": {"agree": 62, "disagree": 0, "too_close_to_tell": 4}, "mean_difference": -0.0325, "mean_absolute_difference_as_percent_of_the_mean_size": 5.0, "mean_absolute_difference_in_changes_between_members_as_percent_of_their_mean_size": 13.0}}}, {"quantity": "the largest rise on the whole way from the reactants to the products, any desorption included, in eV", "methods_and_checks": ["Plane-wave PAW DFT on slabs in the DFT code, with no zero-point terms. A learned potential proposed the structures, r²SCAN+rVV10 converged them, and any other method is a single point on those. This sort of step missed our check against measurements. Against a barrier that we estimated from the measured lifetime of SiH₃ on Si(001) and an assumed prefactor, with zero-point terms added and the lowest of our mechanisms, r²SCAN+rVV10 was 0.34 eV too low (36% of its size). On the same structures the error was 0.34 eV (37%) in HSE06-D3(BJ), 0.53 eV (56%) in rev-vdW-DF2, 0.40 eV (43%) in RPBE. RPBE has no dispersion term, so can put a state that dispersion binds, as it does a large adsorbed molecule, far too high. The methods' agreement is therefore also counted without it."], "members": [{"member": "AsH* → As* + H*", "note": "Its value was withheld."}, {"member": "BCl* → B* + Cl*", "note": "Its own record lists a doubt.", "r²SCAN+rVV10": 1.39, "HSE06-D3(BJ)": 1.51, "rev-vdW-DF2": 1.32, "RPBE": 1.29}, {"member": "BH* → B* + H*", "note": "Its own record lists a doubt.", "r²SCAN+rVV10": 2.05, "HSE06-D3(BJ)": 2.19, "rev-vdW-DF2": 1.95, "RPBE": 1.96}, {"member": "CH₂* → CH* + H*", "note": "Its own record lists a doubt.", "r²SCAN+rVV10": 2.27, "HSE06-D3(BJ)": 2.49, "rev-vdW-DF2": 1.91, "RPBE": 2.09}, {"member": "GaCH₃* → Ga* + CH₃*", "note": "Its own record lists a doubt.", "r²SCAN+rVV10": 1.07, "HSE06-D3(BJ)": 1.17, "rev-vdW-DF2": 1.0, "RPBE": 1.11}, {"member": "GeH₂* → GeH* + H*", "note": "Its own record lists a doubt.", "r²SCAN+rVV10": 0.87, "HSE06-D3(BJ)": 0.94, "rev-vdW-DF2": 0.79, "RPBE": 0.85}, {"member": "NH* → N* + H*", "note": "Its own record lists a doubt.", "r²SCAN+rVV10": 2.04, "HSE06-D3(BJ)": 2.24, "rev-vdW-DF2": 1.95, "RPBE": 2.04}, {"member": "PH* → P* + H*", "note": "Its own record lists a doubt.", "r²SCAN+rVV10": 1.18, "HSE06-D3(BJ)": 1.36, "rev-vdW-DF2": 1.18, "RPBE": 1.23}, {"member": "SbH* → Sb* + H*", "note": "Its own record lists a doubt.", "r²SCAN+rVV10": 0.6, "HSE06-D3(BJ)": 0.7, "rev-vdW-DF2": 0.58, "RPBE": 0.65}, {"member": "SiCl₂* → SiCl* + Cl*", "note": "Its own record lists a doubt.", "r²SCAN+rVV10": 0.72, "HSE06-D3(BJ)": 0.75, "rev-vdW-DF2": 0.66, "RPBE": 0.65}, {"member": "SiHCl* → SiCl* + H*", "note": "Its own record lists a doubt.", "r²SCAN+rVV10": 0.98, "HSE06-D3(BJ)": 1.08, "rev-vdW-DF2": 0.94, "RPBE": 0.87}, {"member": "SiHCl* → SiH* + Cl*", "note": "Its value was withheld."}, {"member": "SiH₂* → SiH* + H*", "note": "Its own record lists a doubt.", "r²SCAN+rVV10": 1.15, "HSE06-D3(BJ)": 1.22, "rev-vdW-DF2": 1.12, "RPBE": 1.17}, {"member": "SnH₂* → SnH* + H*", "note": "Its own record lists a doubt.", "r²SCAN+rVV10": 0.55, "HSE06-D3(BJ)": 0.63, "rev-vdW-DF2": 0.51, "RPBE": 0.57}], "agreement": {"margin": 0.03, "all methods but RPBE": {"on_each_member's_sign": {"agree": 12, "disagree": 0}, "on_each_pair's_order": {"agree": 62, "disagree": 2, "too_close_to_tell": 2}}, "all methods": {"on_each_member's_sign": {"agree": 12, "disagree": 0}, "on_each_pair's_order": {"agree": 60, "disagree": 2, "too_close_to_tell": 4}}, "HSE06-D3(BJ) against r²SCAN+rVV10": {"on_each_member's_sign": {"agree": 12, "disagree": 0}, "on_each_pair's_order": {"agree": 64, "disagree": 0, "too_close_to_tell": 2}, "mean_difference": 0.118, "mean_absolute_difference_as_percent_of_the_mean_size": 9.5, "mean_absolute_difference_in_changes_between_members_as_percent_of_their_mean_size": 9.9}, "rev-vdW-DF2 against r²SCAN+rVV10": {"on_each_member's_sign": {"agree": 12, "disagree": 0}, "on_each_pair's_order": {"agree": 62, "disagree": 2, "too_close_to_tell": 2}, "mean_difference": -0.08, "mean_absolute_difference_as_percent_of_the_mean_size": 6.5, "mean_absolute_difference_in_changes_between_members_as_percent_of_their_mean_size": 12.1}, "RPBE against r²SCAN+rVV10": {"on_each_member's_sign": {"agree": 12, "disagree": 0}, "on_each_pair's_order": {"agree": 62, "disagree": 0, "too_close_to_tell": 4}, "mean_difference": -0.0325, "mean_absolute_difference_as_percent_of_the_mean_size": 5.0, "mean_absolute_difference_in_changes_between_members_as_percent_of_their_mean_size": 13.0}}}, {"quantity": "the reaction energy, in eV", "methods_and_checks": ["Plane-wave PAW DFT on slabs in the DFT code, with no zero-point terms. A learned potential proposed the structures, r²SCAN+rVV10 converged them, and any other method is a single point on those. This sort of step missed our check against measurements. Against a barrier that we estimated from the measured lifetime of SiH₃ on Si(001) and an assumed prefactor, with zero-point terms added and the lowest of our mechanisms, r²SCAN+rVV10 was 0.34 eV too low (36% of its size). On the same structures the error was 0.34 eV (37%) in HSE06-D3(BJ), 0.53 eV (56%) in rev-vdW-DF2, 0.40 eV (43%) in RPBE. RPBE has no dispersion term, so can put a state that dispersion binds, as it does a large adsorbed molecule, far too high. The methods' agreement is therefore also counted without it."], "members": [{"member": "AsH* → As* + H*", "note": "Its own record lists a doubt.", "r²SCAN+rVV10": -0.42, "HSE06-D3(BJ)": -0.29, "rev-vdW-DF2": -0.34, "RPBE": -0.24}, {"member": "BCl* → B* + Cl*", "note": "Its own record lists a doubt.", "r²SCAN+rVV10": 0.21, "HSE06-D3(BJ)": 0.46, "rev-vdW-DF2": 0.48, "RPBE": 0.36}, {"member": "BH* → B* + H*", "note": "Its own record lists a doubt.", "r²SCAN+rVV10": 0.62, "HSE06-D3(BJ)": 0.78, "rev-vdW-DF2": 0.7, "RPBE": 0.69}, {"member": "CH₂* → CH* + H*", "note": "Its own record lists a doubt.", "r²SCAN+rVV10": -0.07, "HSE06-D3(BJ)": -0.01, "rev-vdW-DF2": -0.09, "RPBE": 0.02}, {"member": "GaCH₃* → Ga* + CH₃*", "note": "Its own record lists a doubt.", "r²SCAN+rVV10": -0.54, "HSE06-D3(BJ)": -0.51, "rev-vdW-DF2": -0.52, "RPBE": -0.43}, {"member": "GeH₂* → GeH* + H*", "note": "Its own record lists a doubt.", "r²SCAN+rVV10": -0.44, "HSE06-D3(BJ)": -0.37, "rev-vdW-DF2": -0.34, "RPBE": -0.23}, {"member": "NH* → N* + H*", "note": "Its own record lists a doubt.", "r²SCAN+rVV10": 0.41, "HSE06-D3(BJ)": 0.58, "rev-vdW-DF2": 0.47, "RPBE": 0.51}, {"member": "PH* → P* + H*", "note": "Its own record lists a doubt.", "r²SCAN+rVV10": -0.4, "HSE06-D3(BJ)": -0.25, "rev-vdW-DF2": -0.31, "RPBE": -0.23}, {"member": "SbH* → Sb* + H*", "note": "Its own record lists a doubt.", "r²SCAN+rVV10": -0.34, "HSE06-D3(BJ)": -0.22, "rev-vdW-DF2": -0.29, "RPBE": -0.15}, {"member": "SiCl₂* → SiCl* + Cl*", "note": "Its own record lists a doubt.", "r²SCAN+rVV10": 0.17, "HSE06-D3(BJ)": 0.21, "rev-vdW-DF2": 0.22, "RPBE": 0.33}, {"member": "SiHCl* → SiCl* + H*", "note": "Its own record lists a doubt.", "r²SCAN+rVV10": -0.13, "HSE06-D3(BJ)": -0.06, "rev-vdW-DF2": 0.0, "RPBE": 0.08}, {"member": "SiHCl* → SiH* + Cl*", "note": "Its own record lists a doubt.", "r²SCAN+rVV10": 0.04, "HSE06-D3(BJ)": 0.2, "rev-vdW-DF2": 0.3, "RPBE": 0.35}, {"member": "SiH₂* → SiH* + H*", "note": "Its own record lists a doubt.", "r²SCAN+rVV10": -0.11, "HSE06-D3(BJ)": -0.05, "rev-vdW-DF2": 0.04, "RPBE": 0.12}, {"member": "SnH₂* → SnH* + H*", "note": "Its own record lists a doubt.", "r²SCAN+rVV10": -0.59, "HSE06-D3(BJ)": -0.51, "rev-vdW-DF2": -0.51, "RPBE": -0.37}], "agreement": {"margin": 0.03, "all methods but RPBE": {"on_each_member's_sign": {"agree": 11, "disagree": 1, "too_close_to_tell": 2}, "on_each_pair's_order": {"agree": 81, "disagree": 3, "too_close_to_tell": 7}}, "all methods": {"on_each_member's_sign": {"agree": 11, "disagree": 2, "too_close_to_tell": 1}, "on_each_pair's_order": {"agree": 79, "disagree": 4, "too_close_to_tell": 8}}, "HSE06-D3(BJ) against r²SCAN+rVV10": {"on_each_member's_sign": {"agree": 13, "disagree": 0, "too_close_to_tell": 1}, "on_each_pair's_order": {"agree": 85, "disagree": 0, "too_close_to_tell": 6}, "mean_difference": 0.111, "mean_absolute_difference_as_percent_of_the_mean_size": 34.5, "mean_absolute_difference_in_changes_between_members_as_percent_of_their_mean_size": 16.6}, "rev-vdW-DF2 against r²SCAN+rVV10": {"on_each_member's_sign": {"agree": 12, "disagree": 1, "too_close_to_tell": 1}, "on_each_pair's_order": {"agree": 81, "disagree": 3, "too_close_to_tell": 7}, "mean_difference": 0.1, "mean_absolute_difference_as_percent_of_the_mean_size": 32.1, "mean_absolute_difference_in_changes_between_members_as_percent_of_their_mean_size": 20.7}, "RPBE against r²SCAN+rVV10": {"on_each_member's_sign": {"agree": 11, "disagree": 2, "too_close_to_tell": 1}, "on_each_pair's_order": {"agree": 81, "disagree": 3, "too_close_to_tell": 7}, "mean_difference": 0.171, "mean_absolute_difference_as_percent_of_the_mean_size": 53.5, "mean_absolute_difference_in_changes_between_members_as_percent_of_their_mean_size": 17.5}}}]}